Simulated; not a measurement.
{"formula": "Zr3Ni3Zn", "space_group": "Cmcm", "property": "Bader charges", "method": {"name": "r²SCAN, with Bader's analysis of the density", "program": "our DFT code", "known_error": "In our tests on over 100 crystals, our DFT code's and VASP's mean charges of an element differed by 0.01 e in the median, and by about 0.3 e at most, in perchlorates, where our DFT code's match a calculation with all the electrons."}, "notes": ["Sites are numbered by element in the order of the structure's list, and are given only where an element's atoms differ by 0.05 e or more.", "A Bader charge is not an oxidation state: in a salt it's usually smaller, and in an alloy it also counts how the atoms share the space.", "Our own script averages the atoms' charges, and gives any maximum of the density on a bond between two like atoms of a non-metal or metalloid to those atoms.", "Electrons between the atoms, as in an electride, count as an atom's unless the density has a maximum there."], "values": {"mean_charges_e": {"Zr": 1.4, "Ni": -1.28, "Zn": -0.35}, "charges_of_unlike_sites_e": {"Ni1": -1.45, "Ni2": -1.2}, "mean_basin_volumes_Å3": {"Zr": 15.1, "Ni": 17.4, "Zn": 15.3}}, "structure": {"cell": {"a": 3.938, "b": 9.302, "c": 12.315}, "sites": [["Zr", "4c", 0, 0.0199, 0.25], ["Zr", "8f", 0, 0.3, 0.1053], ["Ni", "4c", 0, 0.7442, 0.25], ["Ni", "8f", 0, 0.4121, 0.5949], ["Zn", "4a", 0, 0, 0]], "relaxed_in": "r²SCAN", "starting_structure": "a calculated one from the Alexandria database"}, "ground_state": {"method": "r²SCAN", "program": "our DFT code", "energy_above_hull_meV_per_atom": 55, "magnetic_order": "none"}, "run_times": {"this_property": ["Our DFT code, r²SCAN single point with Bader charges (14 atoms, 480 k-points): 48 s on 16 vCPUs (Intel Xeon)."]}}